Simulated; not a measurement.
{"formula": "GaAs", "space_group": "F-43m", "property": "the electronic and static permittivities, Born charges and optical vibrations at Γ", "method": {"name": "the dielectric response, starting from the crystal as relaxed in r²SCAN+rVV10", "program": "our DFT code", "run_in": "r²SCAN+rVV10", "as_run": ["Our DFT code calculated the response to a field by perturbation theory in r²SCAN, and the vibrations at Γ from displacements in r²SCAN+rVV10, for the relaxed crystal."], "by_quantity": ["birefringence: r²SCAN, of the electrons alone, at long wavelengths; in size", "electronic permittivity: r²SCAN", "refractive index: r²SCAN, of the electrons alone, at long wavelengths"], "in_general": "Perturbation theory gives the electronic permittivity and, except in most magnets, the Born charges. Where it can't take the ground state's functional, another stands in. Harmonic vibrations give the ions' part. Against measurements, r²SCAN's electronic permittivity was typically 5% off (HSE06's 2%), at worst 31% high or 66% low, and the top frequency 3%. Across 120 crystals, r²SCAN's static permittivity was typically 4% off below 20, and 21% above. Our DFT code gives the electrons' response and force constants. A repeat uses VASP. Our own scripts take slopes where runs give only forces or Berry phases, impose symmetry and sum rules, find the modes, and apply Gonze and Lee's formulas.", "caveats": ["In our tests r²SCAN's ε∞ was 7% above measurement in GaAs, but 29% in Cu₂O, whose band edge has d states."]}, "notes": ["Our DFT code calculated the response to a field by perturbation theory in r²SCAN, and the vibrations at Γ from displacements in r²SCAN+rVV10, for the relaxed crystal."], "caution": "Some of these results are doubtful; see the notes after them.", "structure": {"cell": {"a": 5.646}, "sites": [["Ga", "4a", 0, 0, 0], ["As", "4c", 0.25, 0.25, 0.25]], "relaxed_in": "r²SCAN+rVV10", "starting_structure": "a measured one from the Crystallography Open Database"}, "values": {"electronic_permittivity": "11.46 (in r²SCAN)", "static_permittivity": 13.4, "refractive_index": "3.385 (in r²SCAN)", "birefringence": "0 (in r²SCAN)", "lowest_optical_vibration_at_Γ_in_cm⁻¹": 269, "highest_vibration_at_Γ_without_the_longitudinal_shift_in_cm⁻¹": 269, "highest_vibration_at_Γ_with_the_longitudinal_shift_in_cm⁻¹": 290}, "notes_on_the_results": {"notes": ["Electronic permittivity ε∞, with the ions held: 11.46. Well below the gap and above the vibrations, the mean gives a refractive index of 3.385. In r²SCAN, whose gaps are usually too narrow, the least direct gap is only 1.03 eV, so the index and the figures that follow from it may be too large. In our tests r²SCAN's ε∞ was 7% above measurement in GaAs, but 29% in Cu₂O, whose band edge has d states.", "Born charges in e, as means over directions: Ga +2.13, As −2.13.", "Static permittivity, with the ions free and the cell held: 13.4. The ions' part comes from the vibration at 269 cm⁻¹, whose kinetic energy is 52% Ga and 48% As.", "Optical vibrations at Γ, without the longitudinal shift, in cm⁻¹: 269* (×3). Those marked * are infrared-active. With the field that a long polar wave brings, the highest frequency in any direction is 290 cm⁻¹."], "on_the_method": {"caveats": ["In r²SCAN, whose gaps are usually too narrow, the least direct gap is only 1.03 eV, so the index and the figures that follow from it may be too large."]}}, "run_times": {"this_calculation": ["Our DFT code, r²SCAN+rVV10 finite-difference Γ-point phonons with their ground state (2 atoms, 8×8×8 k-mesh): 44 s on 4 vCPUs (Intel Xeon).", "Our DFT code, r²SCAN DFPT permittivity and Born charges with their ground state (2 atoms, 8×8×8 k-mesh, 10×10×10 non-uniform k-mesh for the field's response in a reduced basis): 1.8 min on 4 vCPUs (Intel Xeon).", "Together these used 10 vCPU-minutes."]}}